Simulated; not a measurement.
{"formula": "PdAgGa3", "space_group": "C2/m", "property": "electric field gradients and quadrupole couplings", "method": {"name": "r²SCAN", "program": "our DFT code", "known_error": "In our tests on 74 crystals, 83 quadrupole couplings of various elements lay typically 10% from the measured ones, and within 25% four times in five, though small ones can be far off."}, "notes": ["The gradients are for atoms at rest. Vzz is the tensor's principal value of largest size. A coupling is the size of eQVzz/h, for the isotope's tabulated quadrupole moment Q (Stone, IAEA, INDC(NDS)-0833, 2021). A site's number counts its element's sites in the structure's order.", "The gradient at Pd is what is left of large parts that cancel. In our repeats of gradients over 0.3 × 10²¹ V/m² that passed our other checks, our DFT code's and VASP's sizes differed by over a quarter at 3 of 36 sites of Pd and 12 of 55 of Pt."], "caution": "Some of these results are doubtful; see the notes after them.", "structure": {"cell": {"a": 7.12, "b": 7.357, "c": 6.677, "beta": 102.48}, "sites": [["Pd", "4i", 0.1024, 0, 0.3374], ["Ag", "4i", 0.4361, 0, 0.1837], ["Ga", "4g", 0, 0.1845, 0], ["Ga", "8j", 0.2187, 0.1869, 0.6816]], "relaxed_in": "r²SCAN", "starting_structure": "a calculated one from the Alexandria database"}, "values": {"sites": {"Pd": {"Vzz_1e21_V_per_m2": -2.14, "asymmetry": 0.17, "isotope": "105Pd", "quadrupole_coupling_size_MHz": 34.2, "highest_NQR_line_MHz": 10.2}, "Ag": {"Vzz_1e21_V_per_m2": -6.72, "asymmetry": 0.71}, "Ga1": {"Vzz_1e21_V_per_m2": 7.95, "asymmetry": 0.06, "Vzz_axis": "along a", "isotope": "69Ga", "quadrupole_coupling_size_MHz": 32.9, "highest_NQR_line_MHz": 16.4}, "Ga2": {"Vzz_1e21_V_per_m2": -5.36, "asymmetry": 0.62, "Vzz_axis": "at 18° to its shortest bond (to Pd)", "isotope": "69Ga", "quadrupole_coupling_size_MHz": 22.2, "highest_NQR_line_MHz": 11.8}}}, "ground_state": {"method": "r²SCAN", "program": "our DFT code", "energy_above_hull_meV_per_atom": 97, "magnetic_order": "none"}, "notes_on_the_results": {"notes": ["By Löwdin's projections, Ga1's p orbital along the axis of Vzz holds 0.62 electrons, and the two across it 0.79 each on average; Ga2's p orbital along the axis of Vzz holds 0.79 electrons, and the two across it 0.68 each on average. These counts move charge from anions to cations, so they compare only between sites with like neighbours, and to about 0.03 electron. In our tests an imbalance of under 0.2 electron followed the gradient poorly.", "At Pd and Ag, a coarser mesh of k-points may change the gradient by up to a quarter, or by 0.04 × 10²¹ V/m² where it is small."]}, "run_times": {"this_property": ["Our DFT code, r²SCAN single point with electric field gradients, 2 runs (10 atoms): 39 s (1,176 k-points) and 77 s (2,304 k-points) on 16 vCPUs (Intel Xeon).", "Our DFT code, r²SCAN single point (10 atoms, 605 k-points): 37 s on 16 vCPUs (Intel Xeon).", "Together these used 41 vCPU-minutes."]}}